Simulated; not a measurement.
{"formula": "SrBiOsO6", "space_group": "P-31c", "property": "relaxed structure and formation energy", "method": {"name": "r²SCAN", "program": "dft", "known_error": "On oxides and halides in our tests, it missed measured formation enthalpies by 0.07 eV per atom and volumes by 1% on average. Its competing phases and elements may have used any of our builds. Put on one zero, their energies agreed within 0.13 meV per atom in nine of ten, but about one magnetic run in fifty ended in another state."}, "notes": ["A learned potential took the relaxation's first steps, and DFT finished it. No distortion of lower symmetry was looked for, except any that an order of spins or orbitals brings, so the crystal may be unstable against one.", "The values with spin–orbit coupling rest on a further run, with no atom moved and the spins started along c. All the others leave it out. In our tests on four compounds of Pb, formation energies lay 0.12 eV per atom below measured enthalpies on average without the coupling, and 0.03 below with it.", "The hull is built from a list of measured and predicted phases of these elements, in the same method. Most of those were relaxed by a learned potential and then loosely by DFT, which in a few left the potential's cell as it was.", "In our tests the cohesive energies of 22 transition metals missed by 0.4 eV per atom on average, and a compound carries its elements' errors in proportion.", "Without spin–orbit coupling, which lowers free atoms of Tl, Pb, Bi and Po, the cohesive energy is too high.", "The states at the Fermi level are averaged over about 0.1 eV.", "Our list of phases has no other structure of this formula, so none was compared.", "Without a U, r²SCAN can turn an insulating oxide or halide with moments into a metal.", "The magnetic orders were compared without spin–orbit coupling, which is strong on Os, and can change which is lowest.", "r²SCAN can give a metal moments that are too large, or that the real one lacks, and can choose the wrong order."], "caution": "Some of these results are doubtful; see the notes after them.", "values": {"formation_energy_eV_per_atom": -1.641, "energy_above_hull_meV_per_atom": 24, "cohesive_energy_eV_per_atom": 4.89, "band_gap_eV": 0.0, "states_at_fermi_level_per_eV_per_atom": 0.43, "unenhanced_sommerfeld_coefficient_mJ_per_K2_per_mol_of_atoms": 1.01, "density_g_per_cm3": 7.04, "volume_Å3_per_atom": 15.28, "magnetic_order": "ferromagnetic", "kind_of_order_is_decided_in_this_method": false, "net_moment_μB_per_formula_unit": 1.0, "formation_energy_with_spin_orbit_eV_per_atom": -1.591, "band_gap_with_spin_orbit_eV": 0.0, "states_at_fermi_level_with_spin_orbit_per_eV_per_atom": 0.37, "dimensions_of_bonding": 3, "is_polar": false, "nearest_neighbours_Å": {"Os–O": 1.9, "Bi–O": 2.26, "Sr–O": 2.53}, "neighbours": {"Sr": "6 O at 2.53 Å [SrO₆ octahedron]", "Bi": "6 O at 2.26 Å [BiO₆ octahedron, angles 70 to 100°]", "Os": "6 O at 1.90 Å [OsO₆ octahedron]", "O": "1 Os at 1.90 Å, 1 Bi at 2.26 Å and 1 Sr at 2.53 Å"}, "shortest_distances_of_other_pairs_Å": {"Bi–Os": 3.23}, "lowest_mixture_of_other_formulas": [{"formula": "Bi2OsO6", "space_group": "Pca2_1", "share_of_atoms": 0.5, "formation_energy_eV_per_atom": -1.238, "structure_is_by_analogy": true}, {"formula": "Sr2OsO6", "space_group": "P-3", "share_of_atoms": 0.5, "formation_energy_eV_per_atom": -2.091, "structure_is_by_analogy": true}], "energy_above_that_mixture_meV_per_atom": 24}, "structure": {"cell": {"a": 5.592, "c": 10.158}, "sites": [["Sr", "2b", 0, 0, 0], ["Bi", "2c", "1/3", "2/3", 0.25], ["Os", "2d", "2/3", "1/3", 0.25], ["O", "12i", 0.0486, 0.3899, 0.6447]], "relaxed_in": "r²SCAN", "before_relaxation": {"source": "a calculated one from the Alexandria database", "space_group": "P-31c", "cell": {"a": 5.656, "c": 10.302}, "sites": [["Sr", "2b", 0, 0, 0], ["Bi", "2c", "1/3", "2/3", 0.25], ["Os", "2d", "2/3", "1/3", 0.25], ["O", "12i", 0.0488, 0.3897, 0.6446]]}}, "notes_on_the_results": {"notes": ["Through its 6 O, Sr shares corners with 6 Bi and 6 Os. Through its 6 O, Bi shares edges with 3 Os, and corners with 6 Sr. Through its 6 O, Os shares edges with 3 Bi, and corners with 6 Sr.", "The formation energy is relative to fcc Sr (ferromagnetic in r²SCAN, unlike the real metal; the moments lower that metal by about 8 meV per Sr atom), rhombohedral Bi, hcp Os and O₂ molecules.", "The magnetic order is undecided, since the lowest states are too close to rank with confidence.", "The Os ions lie on a symmetry axis and, by a rough count from the net moment, may have their d level partly filled. Uniform strains that split it led to no clearly lower state, but no run started from a Jahn–Teller distortion that alternates from ion to ion. So r²SCAN could have missed a gap that needs such a distortion, or an order of the orbitals or charges."]}, "run_times": {"relaxation_and_ground_state": ["The learned potential PET-MAD, first guess at the structure, which DFT may not use (18 atoms): 12 s on 4 vCPUs (AMD EPYC).", "r²SCAN single point, 9 runs (18 atoms): from 11 s (48 k-points, spin-polarised, light settings) to 48 s (96 k-points, spin-polarised, light settings) on 4 vCPUs (Intel Xeon), summing to 3.8 min.", "r²SCAN single point, 8 runs (spin-polarised): from 13 s (36 atoms, 48 k-points, light settings) to 91 s (36 atoms, 192 k-points) on 16 vCPUs, summing to 4.4 min.", "r²SCAN relaxation, 5 runs (spin-polarised): from 24 s (18 atoms, 196 k-points, 6 steps) to 1.7 min (36 atoms, 72 k-points, 8 steps) on 16 vCPUs, summing to 5.2 min.", "r²SCAN single point with band energies, 2 runs (18 atoms, 384 k-points, spin-polarised): 37 s (bands at 43 k-points) and 54 s (bands at 123 k-points) on 16 vCPUs (Intel Xeon).", "r²SCAN single point with density of states (18 atoms, 75 k-points, 600-point k-mesh for the density of states, spin-polarised): 26 s on 16 vCPUs (Intel Xeon).", "r²SCAN+SOC single point with density of states (18 atoms, 75 k-points, 600-point k-mesh for the density of states): 74 s on 16 vCPUs (Intel Xeon).", "Together these used 3.7 vCPU-hours."]}}